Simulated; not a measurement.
{"formula": "Pb5Zr2Ti3O15", "space_group": "Pmm2", "property": "Seebeck coefficient against doping and temperature", "of": {"carriers": "electrons"}, "method": {"name": "Boltzmann equation at a constant relaxation time, on r²SCAN's bands with spin–orbit coupling", "program": "The DFT code and BoltzTraP2 26.3.1", "known_error": "In our only tests with gaps over 1 eV in r²SCAN, on three oxides and TiCoSb, whose gaps reach 2.2 eV, it fell short of all 14 measured coefficients, typically by a third. Our checks add no k-points between the lines that a note describes, so a value can occasionally be off by several times what they show, above all where many bands cross near an edge, as in a supercell."}, "notes": ["Each mass is that of one parabolic band with as many electrons and the same conductivity or Seebeck coefficient.", "While one sign of carrier conducts, the coefficient depends on how the relaxation time changes with energy, and not on its length. The second set of values has scattering in proportion to the density of states, which in doped crystals missed measurements by more, nearly always falling short, and sometimes had the wrong sign.", "The highest power factor is sought among the dopings of 10¹⁷ to 10²¹ per cm³ that give the coefficient the carriers' own sign, and leave the Fermi level within 0.5 eV of the gap.", "Doping only moves the Fermi level in the static crystal's bands, which is crude at 10²¹ per cm³. Phonon drag and polarons are left out, and whether the crystal can be so doped or so heated isn't calculated.", "The remaining notes are on the crystal's structure and ground state.", "The gap in r²SCAN is typically 20 to 30% too narrow, by our tests."], "caution": "Some of these results are doubtful; see the notes after them.", "values": {"net_doping_per_cm3": [1e+18, 1e+19, 1e+20, 1e+21], "seebeck_coefficient_microvolt_per_K": {"300 K": [-655, -457, -260, -59], "600 K": [-702, -503, -304, -99], "900 K": [-727, -528, -329, -126]}, "seebeck_coefficient_with_scattering_by_density_of_states_microvolt_per_K": {"300 K": [-644, -448, -265, -88], "600 K": [-725, -527, -329, -118], "900 K": [-742, -544, -344, -128]}, "seebeck_coefficient_by_axis_microvolt_per_K": {"a": {"300 K": [-666, -468, -270, -60], "600 K": [-704, -506, -306, -95], "900 K": [-724, -526, -326, -118]}, "b": {"300 K": [-592, -394, -194, -11], "600 K": [-648, -450, -252, -91], "900 K": [-700, -502, -306, -141]}, "c": {"300 K": [-581, -383, -190, -84], "600 K": [-714, -517, -326, -196], "900 K": [-800, -602, -407, -220]}}, "conductivity_over_relaxation_time_1e18_per_ohm_m_s": {"300 K": [0.0093, 0.093, 0.91, 8.3], "600 K": [0.0087, 0.087, 0.86, 8.3], "900 K": [0.0084, 0.084, 0.84, 8.2]}, "conductivity_over_relaxation_time_by_axis_1e18_per_ohm_m_s": {"a": {"300 K": [0.024, 0.24, 2.4, 24], "600 K": [0.024, 0.24, 2.4, 23], "900 K": [0.023, 0.23, 2.3, 22]}, "b": {"300 K": [0.0025, 0.025, 0.23, 0.74], "600 K": [0.0014, 0.014, 0.13, 0.83], "900 K": [0.0012, 0.012, 0.11, 0.92]}, "c": {"300 K": [0.0014, 0.013, 0.11, 0.51], "600 K": [0.00092, 0.0092, 0.089, 0.99], "900 K": [0.0011, 0.011, 0.11, 1.5]}}, "fermi_level_above_the_conduction_band_bottom_eV": {"300 K": [-0.13, -0.07, -0.01, 0.1], "600 K": [-0.32, -0.2, -0.07, 0.1], "900 K": [-0.51, -0.33, -0.14, 0.1]}, "conductivity_mass_in_electron_masses": {"300 K": [3.0, 3.0, 3.1, 3.4], "600 K": [3.2, 3.2, 3.3, 3.4], "900 K": [3.3, 3.3, 3.3, 3.4]}, "seebeck_mass_in_electron_masses": {"300 K": [3.5, 3.5, 3.4, 2.0], "600 K": [2.5, 2.5, 2.4, 1.8], "900 K": [2.0, 2.0, 2.0, 1.6]}, "highest_power_factor_over_relaxation_time_1e10_W_per_m_K2_s": {"300 K": 7.4, "600 K": 11, "900 K": 15}, "doping_at_that_power_factor_per_cm3": {"300 K": 3e+20, "600 K": 4e+20, "900 K": 5e+20}, "seebeck_coefficient_at_that_power_factor_microvolt_per_K": {"300 K": -178, "600 K": -182, "900 K": -180}, "gap_of_these_bands_eV": 2.38}, "structure": {"cell": {"a": 3.986, "b": 19.749, "c": 4.356}, "sites": [["Pb", "1a", 0, 0, 0], ["Pb", "2g", 0, 0.2096, -0.0001], ["Pb", "2g", 0, 0.4034, -0.0016], ["Zr", "2h", 0.5, 0.1049, 0.4406], ["Ti", "1d", 0.5, 0.5, 0.447], ["Ti", "2h", 0.5, 0.3066, 0.4475], ["O", "1b", 0, 0.5, 0.3573], ["O", "1c", 0.5, 0, 0.3588], ["O", "1d", 0.5, 0.5, 0.8467], ["O", "2g", 0, 0.1051, 0.3404], ["O", "2g", 0, 0.3064, 0.3561], ["O", "2h", 0.5, 0.1039, 0.89], ["O", "2h", 0.5, 0.2108, 0.3495], ["O", "2h", 0.5, 0.3062, 0.8479], ["O", "2h", 0.5, 0.4034, 0.3455]], "relaxed_in": "r²SCAN", "starting_structure": "a calculated one from the Materials Project"}, "ground_state": {"method": "r²SCAN", "program": "dft", "energy_above_hull_meV_per_atom": 27, "magnetic_order": "none"}, "notes_on_the_results": {"notes": ["The bands have a gap of 2.38 eV, against a gap of 2.42 eV without spin–orbit coupling.", "The sums count the calculated bands' states within 1.2 eV of the band edges, with BoltzTraP2's limit on the Fermi function's argument (fd._FD_XMAX) set to 60. For the second set, our script finds the mean squared velocity at each energy in bins of 0.005 meV, on up to eight randomly shifted k-meshes.", "BoltzTraP2 interpolated the bands from 1,053 k-points that symmetry leaves distinct, and misses further points near the edges by about 1 meV. The crystal's lattice planes lie up to 19.7 Å apart, so each k-point near a band edge was put on a line of 16 across the zone, at right angles to those planes. As a check, the sums were repeated with lines of half as many, and with a Fourier series that is smoother from one line to the next, each time with other random shifts. That changes the given tables of Seebeck coefficients and conductivities by 1% or less, with a coefficient's size taken as at least 86 μV/K and at most 500.", "The values without an axis are for grains of all orientations side by side. It can conduct under 5% as well along b and along c as it does at best, so the coefficient there is of little use."]}, "run_times": {"this_property": ["r²SCAN+SOC single point with band energies, 3 runs (25 atoms, 30 k-points): from 58 s (bands at 36 k-points) to 2.1 min (bands at 112 k-points) on 16 vCPUs (AMD EPYC), summing to 4.8 min.", "r²SCAN+SOC single point with band energies, 5 runs (25 atoms, 30 k-points, bands at 171 k-points): 2.8 to 13 min each on 16 vCPUs (Intel Xeon), summing to 34 min.", "BoltzTraP2, band interpolation and Boltzmann transport, 3 runs (25 atoms, 40 bands): from 40 s (585 irreducible k-points) to 2.4 min (1,053 irreducible k-points) on 4 vCPUs (AMD EPYC), summing to 4.7 min.", "Together these used 11 vCPU-hours."]}}